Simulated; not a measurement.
{"formula": "YOF", "space_group": "R-3m", "property": "infrared spectrum", "method": {"name": "r²SCAN, from the harmonic vibrations at Γ and the Born charges", "program": "dft", "known_error": "In our tests of r²SCAN on 200 measured infrared and Raman lines of 41 crystals, half of the frequencies were within 1.6% and nine in ten within 7%, soft ones worst, but no intensity was compared with a measurement."}, "notes": ["By symmetry, the optical modes are 3A1g + 3Eg, seen in Raman spectra alone; and 2A2u + 2Eu, seen in infrared spectra alone.", "The lines are at their harmonic, transverse frequencies. Stability away from Γ wasn't calculated. Intensities are areas, averaged over directions and for a mole of the formula as it's written. A relative one has the largest as 100, and is null where symmetry forbids the line. Brackets give the direction of the field that is absorbed. Only the main shares of the kinetic energy are given. A line with no motion named may still stretch bonds.", "The remaining notes are on the crystal's structure and ground state.", "The gap in r²SCAN is typically 20 to 30% too narrow, by our tests."], "caution": "Some of these results are doubtful; see the notes after them.", "values": {"infrared_active_lines": 4, "strongest_line_cm-1": 413, "its_intensity_km_per_mol": 629, "total_intensity_km_per_mol": 1691, "highest_polar_longitudinal_frequency_cm-1": 601, "lines": [{"frequency_cm-1": 137, "symmetry": "Eg", "relative_intensity": null, "raman_active": true, "kinetic_energy": "Y 95%"}, {"frequency_cm-1": 231, "symmetry": "Eu (⊥ c)", "relative_intensity": 91, "raman_active": false, "kinetic_energy": "F 76%, Y 22%", "motion": "stretches Y–F"}, {"frequency_cm-1": 237, "symmetry": "A1g", "relative_intensity": null, "raman_active": true, "kinetic_energy": "Y 78%, F 18%"}, {"frequency_cm-1": 247, "symmetry": "A2u (∥ c)", "relative_intensity": 61, "raman_active": false, "kinetic_energy": "F 68%, Y 25%", "motion": "stretches Y–F"}, {"frequency_cm-1": 309, "symmetry": "Eg", "relative_intensity": null, "raman_active": true, "kinetic_energy": "F 90%", "motion": "stretches Y–F"}, {"frequency_cm-1": 360, "symmetry": "A1g", "relative_intensity": null, "raman_active": true, "kinetic_energy": "F 80%, Y 19%", "motion": "stretches Y–F"}, {"frequency_cm-1": 413, "symmetry": "Eu (⊥ c)", "relative_intensity": 100, "raman_active": false, "kinetic_energy": "O 85%", "motion": "stretches Y–O"}, {"frequency_cm-1": 462, "symmetry": "Eg", "relative_intensity": null, "raman_active": true, "kinetic_energy": "O 90%", "motion": "stretches Y–O"}, {"frequency_cm-1": 475, "symmetry": "A1g", "relative_intensity": null, "raman_active": true, "kinetic_energy": "O 95%", "motion": "stretches Y–O"}, {"frequency_cm-1": 484, "symmetry": "A2u (∥ c)", "relative_intensity": 17, "raman_active": false, "kinetic_energy": "O 80%, F 17%", "motion": "stretches Y–O"}]}, "structure": {"cell": {"a": 3.797, "c": 18.904}, "sites": [["Y", "6c", 0, 0, 0.2415], ["O", "6c", 0, 0, 0.1213], ["F", "6c", 0, 0, 0.3695]], "relaxed_in": "r²SCAN", "starting_structure": "a measured one from the Crystallography Open Database"}, "ground_state": {"method": "r²SCAN", "program": "dft", "energy_above_hull_meV_per_atom": 0, "magnetic_order": "none"}, "notes_on_the_results": {"notes": ["The second strongest line, at 231 cm⁻¹, is 91% as strong as the strongest, so a small error could make them change places.", "The Born charges, as means over directions and each element's atoms, are 3.67 for Y, −2.24 for O and −1.44 for F."]}, "run_times": {"this_property": ["r²SCAN DFPT Γ-point phonons, permittivity and Born charges with their ground state (6 atoms, 108 k-points): 44 s on 4 vCPUs (AMD EPYC)."]}}